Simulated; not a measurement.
{"formula": "Ti2Ir5ZnB2", "space_group": "P4/mbm", "property": "magnetic ground state among collinear orders", "method": {"name": "r²SCAN", "program": "dft", "known_error": "On metals with no moment on V to Ni or in an f shell in our tests, it told rightly whether a magnet has a net moment or is an antiferromagnet in 4 of 7, gave moments to 7 of 18 that have no magnetic order, and made weak magnets' moments several times too large. Its competing phases and elements may have used any of our builds. Put on one zero, their energies agreed within 0.13 meV per atom in nine of ten, but about one magnetic run in fifty ended in another state."}, "notes": ["The moments are spins alone, and a site's is that within a sphere whose radius is about 0.4 of its atom's shortest bond.", "The values with spin–orbit coupling rest on a further run, with no atom moved and the spins started along c. All the others leave it out."], "caution": "Some of these results are doubtful; see the notes after them.", "structure": {"cell": {"a": 9.248, "c": 2.981}, "sites": [["Ti", "4g", 0.1765, 0.6765, 0], ["Ir", "2c", 0, 0.5, 0.5], ["Ir", "8j", 0.071, 0.2154, 0.5], ["Zn", "2a", 0, 0, 0], ["B", "4g", 0.3738, 0.8738, 0]], "relaxed_in": "r²SCAN", "starting_structure": "a calculated one from the Alexandria database"}, "values": {"magnetic_order": "antiferromagnetic", "kind_of_order_is_decided_in_this_method": false, "net_moment_μB_per_formula_unit": 0.0, "site_moments_μB": {"Ti": [0.34, -0.34]}, "with_spin_orbit": {"sizes_of_spin_moments_μB": {"Ti": 0.35}}, "without_it_on_the_same_k_points": {"sizes_of_spin_moments_μB": {"Ti": 0.35}}, "list_of_orders": [{"order": "the ground state's order (spins opposed in all of the Ti–Ti pairs at 4.63 Å, half at 4.82 Å and all at 6.82 Å)", "energy_meV_per_magnetic_atom": -6.6}, {"order": "spins opposed in all of the Ti–Ti pairs at 4.63 Å, half at 4.82 Å and none at 6.82 Å", "energy_meV_per_magnetic_atom": -4.6}, {"order": "spins opposed in half of the Ti–Ti pairs at 4.63 Å, half at 4.82 Å and half at 6.82 Å", "energy_meV_per_magnetic_atom": -4.2}, {"order": "spins opposed in none of the Ti–Ti pairs at 4.63 Å, all at 4.82 Å and none at 6.82 Å", "energy_meV_per_magnetic_atom": -3.0}, {"order": "parallel spins", "energy_meV_per_magnetic_atom": 0}]}, "ground_state": {"method": "r²SCAN", "program": "dft", "energy_above_hull_meV_per_atom": 30}, "notes_on_the_results": {"notes": ["By their coarse meshes of k-points, the list's energies can be several meV off.", "The magnetic order is undecided, since the lowest states are too close to rank with confidence. One of them has a net moment of 0.4 μB per formula unit, and the values are for another. Spins are parallel out to 2.98 Å, and opposed in all of the Ti–Ti pairs at 4.62 Å and in half at 4.82 Å. The spins form alternating (100) layers, 1.4 to 3.3 Å apart. DFT often gives a metal weak moments that the real one lacks, so this one's may not be real.", "This is the lowest state found from 12 collinear starts. The list's distances and energies, per Ti, are from rougher runs with fewer k-points, on the structure relaxed from parallel spins. With the two compared states relaxed and with the full k-points, this state lies 7.9 meV per Ti below parallel spins. The list leaves out further states, from −0.6 up."]}}